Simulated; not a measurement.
{"material": "Mo₂B on Ga₂AsP(001)", "family": "metallic compounds on III–V and II–VI semiconductors", "design": {"semiconductor": "Ga2AsP", "face": "(001)", "contact": "Mo2B"}, "name": "Mo₂B on Ga₂AsP(001)", "semiconductor": "Ga2AsP", "semiconductor_face": "(001)", "contact": "Mo2B", "contact_structure": "relaxed from COD 1511240", "contact_space_group": "I4/mcm", "spin": "none, so any magnetic order is left out", "terminating_element": null, "segregated_element": null, "method": "Periodic cells of alternating semiconductor and contact, each with two interfaces and its own orientation of the contact, which takes the strain. The learned potential PET-MAD chose each cell's endings and arrangement. Our DFT code then relaxed all but the semiconductor's middle in r²SCAN (PAW, 480 eV). A barrier joins r²SCAN's Fermi level to the bulk's HSE06 band edges through the electrostatic potential in that middle, with spin–orbit coupling in the valence edge. It and the interface energy are means of the cell's two interfaces. The interface energy is against the bulk semiconductor and the strained contact, whose strain energy is the learned potential's, at the chemical potentials given, which are in the middle of any range that is left free, and against the pure element for any added atoms. That with no reservoir has each cell at the potentials that favour it least, of those that the two crystals allow with the difference between the two mixed elements held as given. A relaxation has settled once its forces are under 0.12 eV/Å and the next step promises under 0.03 eV, or once they are under 0.35 eV/Å and two steps have gained under 0.03 eV.", "check_against_measurements": {"summary": "This method failed its comparison with measurements on such contacts. Against 47 published barriers of cleanly laid contacts on III–V crystals, nearly all pure metals and two on an antimony-covered face, it was 0.30 eV off (root mean square), and 0.19 eV too low on average. The difference between two contacts on one crystal was 0.22 eV off, which is worse than the 0.17 eV of predicting none, though the difference between two semiconductors under one metal did beat that. These compounds, the ordered alloys and interface energies are unchecked. So these values are this method's, and aren't known to be a real contact's.", "properties": {}}, "notes": ["with one cell, the barrier is that of the arrangement found, and another search could give a different one", "arsenic's chemical potential is against its layers as r²SCAN relaxed them, which lie much further apart than in grey arsenic", "every interface is clean and at 0 K; the search lets the outer 3 to 4 Å of each crystal mix, which for a reactive metal can take up most or all of the contact, as that may be only 11 Å thick", "the search is short and can miss the lowest arrangement, and the barriers have no image lowering or band bending", "the k-mesh is shifted to leave out the zone's centre, so states at a band's very edge aren't sampled; a negative barrier means that the Fermi level lies in the band, and its size is rough", "VASP supplied the band edges' small steps from the k-mesh to the true extrema, and the spin–orbit shift", "the two mixed elements' chemical potentials differ as the energies of formation of GaAs and GaP do, or as nearly as the contact allows", "Ga₂AsP is an ordered crystal, which stands for the alloy with equal parts"], "caution": "Some of these results are doubtful; see the notes after them.", "electron_barrier_eV": 0.74, "hole_barrier_eV": 1.07, "hse06_band_gap_eV": 1.81, "interface_energy_J_per_m2": 1.07, "interface_energy_with_no_reservoir_J_per_m2": 1.55, "values_are": "means over the cells", "cells_without_a_result": 0, "barrier_standard_error_eV": 0.14, "barrier_standard_error_is": "from the 0.14 eV by which such a contact's cells usually scatter", "chemical_potentials_against_the_elements_eV": {"Ga": -0.44, "As": -0.44, "P": -0.59, "Mo": -0.25, "B": -0.49}, "cells": [{"contact_face": "(001)", "contact_strains_percent": [0.4, 0.4], "area_angstrom2": 61.8, "formula": "As20B20Ga36Mo48P20", "electron_barrier_eV": 0.74, "hole_barrier_eV": 1.07, "interface_energy_J_per_m2": 1.07, "rough_electron_barriers_at_the_semiconductors_upper_and_lower_faces_from_the_field_in_its_middle_eV": [0.62, 0.86], "k_mesh": [4, 4, 1], "largest_force_eV_per_angstrom": 0.105, "relaxation_settled": true, "thickest_mixed_layer_angstrom": 0.0, "contact_atoms": 68, "contact_atoms_over_3.6_angstrom_from_the_semiconductors": 44, "structure_from_the_learned_potential": {"lattice_angstrom": [[7.861, 0.0, 0.0], [0.0, 7.861, 0.0], [1.961, 1.974, 40.166]], "species": ["Mo", "Mo", "Mo", "Mo", "Mo", "Mo", "Mo", "Mo", "B", "B", "B", "B", "Mo", "Mo", "Mo", "Mo", "Mo", "Mo", "Mo", "Mo", "P", "P", "P", "P", "Ga", "Ga", "Ga", "Ga", "As", "As", "As", "As", "Ga", "Ga", "Ga", "Ga", "P", "P", "P", "P", "Ga", "Ga", "Ga", "Ga", "As", "As", "As", "As", "Ga", "Ga", "Ga", "Ga", "P", "P", "P", "P", "Ga", "Ga", "Ga", "Ga", "As", "As", "As", "As", "Ga", "Ga", "Ga", "Ga", "P", "P", "P", "P", "Ga", "Ga", "Ga", "Ga", "As", "As", "As", "As", "Ga", "Ga", "Ga", "Ga", "P", "P", "P", "P", "Ga", "Ga", "Ga", "Ga", "As", "As", "As", "As", "Mo", "Mo", "Mo", "Mo", "Mo", "Mo", "Mo", "Mo", "B", "B", "B", "B", "Mo", "Mo", "Mo", "Mo", "Mo", "Mo", "Mo", "Mo", "B", "B", "B", "B", "Mo", "Mo", "Mo", "Mo", "Mo", "Mo", "Mo", "Mo", "B", "B", "B", "B", "Mo", "Mo", "Mo", "Mo", "Mo", "Mo", "Mo", "Mo", "B", "B", "B", "B"], "cartesian_positions_angstrom": [[3.937, 0.635, -16.421], [3.934, 3.284, -16.42], [0.006, 4.566, -16.421], [0.004, 7.215, -16.42], [1.33, 1.962, -16.411], [5.26, 5.892, -16.41], [6.54, 1.958, -16.411], [2.61, 5.889, -16.411], [5.9, 3.924, -15.348], [1.97, 7.855, -15.348], [5.902, 7.856, -15.34], [1.972, 3.925, -15.34], [5.337, 1.958, -14.088], [1.407, 5.889, -14.088], [2.534, 1.958, -14.086], [6.464, 5.888, -14.086], [3.937, 7.279, -14.079], [0.007, 3.348, -14.079], [3.937, 4.497, -14.072], [0.006, 0.567, -14.072], [1.962, 3.925, -12.606], [5.893, 7.856, -12.606], [1.97, 7.849, -12.606], [5.9, 3.918, -12.606], [0.001, 0.001, -11.181], [3.932, 3.931, -11.181], [0.004, 3.924, -11.176], [3.934, 7.855, -11.176], [-0.0, 5.894, -9.758], [3.93, 1.963, -9.758], [0.0, 1.96, -9.735], [3.93, 5.891, -9.736], [1.961, 1.964, -8.302], [1.969, 5.895, -8.303], [5.892, 5.895, -8.303], [5.899, 1.964, -8.302], [5.895, -0.002, -6.966], [5.895, 3.929, -6.966], [1.965, 7.859, -6.965], [1.965, 3.929, -6.966], [0.0, 0.0, -5.61], [7.861, 3.931, -5.61], [3.93, 7.862, -5.61], [3.93, 3.931, -5.61], [0.0, 1.965, -4.171], [0.0, 5.896, -4.171], [3.93, 1.965, -4.171], [3.93, 5.896, -4.171], [5.896, 1.965, -2.731], [5.896, 5.896, -2.731], [1.965, 1.965, -2.731], [1.965, 5.896, -2.731], [5.896, 0.0, -1.39], [5.896, 3.931, -1.39], [1.965, 7.862, -1.39], [1.965, 3.931, -1.39], [0.0, 0.0, -0.048], [7.861, 3.931, -0.048], [3.93, 7.862, -0.048], [3.93, 3.931, -0.048], [0.0, 1.965, 1.39], [0.0, 5.896, 1.39], [3.93, 1.965, 1.39], [3.93, 5.896, 1.39], [5.896, 1.965, 2.83], [5.896, 5.896, 2.83], [1.965, 1.965, 2.83], [1.965, 5.896, 2.83], [5.896, 0.0, 4.172], [5.896, 3.931, 4.172], [1.965, 7.862, 4.172], [1.965, 3.931, 4.172], [0.0, 0.0, 5.513], [7.861, 3.931, 5.513], [3.93, 7.862, 5.513], [3.93, 3.931, 5.513], [-0.0, 1.964, 6.962], [-0.001, 5.896, 6.962], [3.929, 1.965, 6.962], [3.929, 5.895, 6.962], [1.964, 5.904, 8.388], [5.895, 5.89, 8.388], [5.895, 1.974, 8.387], [1.964, 1.96, 8.389], [5.892, 7.861, 9.719], [1.962, 3.931, 9.72], [5.897, 3.93, 9.757], [1.967, 7.861, 9.758], [7.844, 7.86, 11.044], [3.914, 3.93, 11.044], [0.015, 3.93, 11.055], [3.946, 7.86, 11.055], [3.934, 5.89, 12.559], [-0.002, 5.899, 12.559], [3.928, 1.968, 12.559], [0.004, 1.959, 12.559], [5.897, 2.505, 14.252], [1.966, 6.436, 14.252], [1.966, 1.418, 14.253], [5.896, 5.349, 14.253], [0.558, 3.932, 14.262], [4.488, 0.002, 14.262], [3.365, 3.933, 14.266], [7.296, 0.002, 14.266], [3.931, 1.964, 15.488], [0.001, 5.895, 15.488], [0.003, 1.965, 15.493], [3.934, 5.896, 15.493], [5.898, 6.529, 16.593], [1.967, 2.599, 16.593], [1.966, 5.264, 16.594], [5.896, 1.333, 16.594], [0.635, 7.86, 16.594], [4.565, 3.93, 16.594], [3.297, 7.863, 16.596], [7.227, 3.932, 16.596], [0.001, 1.966, 17.748], [3.931, 5.896, 17.748], [0.002, 5.897, 17.759], [3.933, 1.966, 17.759], [4.563, 7.86, 18.984], [0.632, 3.929, 18.984], [5.897, 5.264, 18.986], [1.966, 1.334, 18.986], [7.23, 0.002, 18.985], [3.299, 3.933, 18.985], [5.9, 2.598, 18.988], [1.969, 6.529, 18.988], [0.002, 5.897, 20.165], [3.932, 1.966, 20.165], [0.003, 1.966, 20.176], [3.933, 5.897, 20.176], [4.559, 3.93, 21.363], [0.629, 7.861, 21.363], [5.897, 1.336, 21.364], [1.966, 5.267, 21.364], [7.232, 3.934, 21.365], [3.302, 0.004, 21.365], [5.9, 6.526, 21.366], [1.969, 2.595, 21.366], [0.001, 1.967, 22.598], [3.931, 5.898, 22.598], [0.002, 5.898, 22.611], [3.932, 1.967, 22.611]]}, "structure_relaxed_in_r2scan": {"lattice_angstrom": [[7.861, 0.0, 0.0], [0.0, 7.861, 0.0], [1.958, 1.973, 40.217]], "species": ["Mo", "Mo", "Mo", "Mo", "Mo", "Mo", "Mo", "Mo", "B", "B", "B", "B", "Mo", "Mo", "Mo", "Mo", "Mo", "Mo", "Mo", "Mo", "P", "P", "P", "P", "Ga", "Ga", "Ga", "Ga", "As", "As", "As", "As", "Ga", "Ga", "Ga", "Ga", "P", "P", "P", "P", "Ga", "Ga", "Ga", "Ga", "As", "As", "As", "As", "Ga", "Ga", "Ga", "Ga", "P", "P", "P", "P", "Ga", "Ga", "Ga", "Ga", "As", "As", "As", "As", "Ga", "Ga", "Ga", "Ga", "P", "P", "P", "P", "Ga", "Ga", "Ga", "Ga", "As", "As", "As", "As", "Ga", "Ga", "Ga", "Ga", "P", "P", "P", "P", "Ga", "Ga", "Ga", "Ga", "As", "As", "As", "As", "Mo", "Mo", "Mo", "Mo", "Mo", "Mo", "Mo", "Mo", "B", "B", "B", "B", "Mo", "Mo", "Mo", "Mo", "Mo", "Mo", "Mo", "Mo", "B", "B", "B", "B", "Mo", "Mo", "Mo", "Mo", "Mo", "Mo", "Mo", "Mo", "B", "B", "B", "B", "Mo", "Mo", "Mo", "Mo", "Mo", "Mo", "Mo", "Mo", "B", "B", "B", "B"], "cartesian_positions_angstrom": [[3.983, 0.625, -16.453], [3.886, 3.292, -16.453], [0.053, 4.556, -16.453], [-0.044, 7.223, -16.453], [1.341, 2.01, -16.443], [5.272, 5.94, -16.443], [6.529, 1.908, -16.443], [2.598, 5.838, -16.443], [5.9, 3.924, -15.464], [1.969, 7.855, -15.464], [5.9, 7.855, -15.263], [1.97, 3.924, -15.263], [5.331, 1.972, -14.121], [1.4, 5.903, -14.121], [2.539, 1.946, -14.121], [6.47, 5.876, -14.121], [3.925, 7.268, -14.108], [-0.006, 3.337, -14.108], [3.945, 4.511, -14.106], [0.015, 0.58, -14.106], [1.968, 3.924, -12.607], [5.899, 7.855, -12.607], [1.97, 7.855, -12.581], [5.901, 3.924, -12.581], [-0.003, 0.01, -11.172], [3.927, 3.94, -11.172], [0.011, 3.916, -11.171], [3.942, 7.847, -11.171], [0.002, 5.894, -9.756], [3.933, 1.964, -9.756], [0.002, 1.962, -9.726], [3.933, 5.893, -9.726], [1.972, 1.963, -8.302], [1.963, 5.895, -8.302], [5.902, 5.894, -8.302], [5.893, 1.964, -8.302], [5.896, -0.001, -6.952], [5.896, 3.929, -6.953], [1.966, 7.86, -6.953], [1.966, 3.929, -6.952], [0.0, 0.0, -5.61], [7.861, 3.931, -5.61], [3.93, 7.862, -5.61], [3.93, 3.931, -5.61], [0.0, 1.965, -4.171], [0.0, 5.896, -4.171], [3.93, 1.965, -4.171], [3.93, 5.896, -4.171], [5.896, 1.965, -2.731], [5.896, 5.896, -2.731], [1.965, 1.965, -2.731], [1.965, 5.896, -2.731], [5.896, 0.0, -1.39], [5.896, 3.931, -1.39], [1.965, 7.862, -1.39], [1.965, 3.931, -1.39], [0.0, 0.0, -0.048], [7.861, 3.931, -0.048], [3.93, 7.862, -0.048], [3.93, 3.931, -0.048], [0.0, 1.965, 1.39], [0.0, 5.896, 1.39], [3.93, 1.965, 1.39], [3.93, 5.896, 1.39], [5.896, 1.965, 2.83], [5.896, 5.896, 2.83], [1.965, 1.965, 2.83], [1.965, 5.896, 2.83], [5.896, 0.0, 4.172], [5.896, 3.931, 4.172], [1.965, 7.862, 4.172], [1.965, 3.931, 4.172], [0.0, 0.0, 5.513], [7.861, 3.931, 5.513], [3.93, 7.862, 5.513], [3.93, 3.931, 5.513], [-0.0, 1.965, 6.953], [-0.0, 5.896, 6.953], [3.93, 1.965, 6.953], [3.93, 5.896, 6.953], [1.965, 5.901, 8.392], [5.895, 5.892, 8.392], [5.895, 1.97, 8.392], [1.964, 1.961, 8.392], [5.894, 7.862, 9.721], [1.964, 3.931, 9.722], [5.894, 3.931, 9.745], [1.964, 7.862, 9.745], [7.849, 7.857, 11.059], [3.918, 3.926, 11.059], [0.009, 3.936, 11.06], [3.94, 7.867, 11.06], [3.928, 5.896, 12.572], [-0.002, 5.897, 12.59], [3.928, 1.966, 12.59], [-0.002, 1.965, 12.572], [5.905, 2.539, 14.275], [1.975, 6.47, 14.275], [1.951, 1.392, 14.275], [5.881, 5.323, 14.275], [0.596, 3.92, 14.29], [4.526, -0.01, 14.29], [3.33, 3.942, 14.29], [7.26, 0.011, 14.29], [3.928, 1.966, 15.402], [-0.002, 5.896, 15.402], [-0.002, 1.966, 15.603], [3.928, 5.896, 15.603], [5.943, 6.522, 16.606], [2.013, 2.591, 16.606], [1.913, 5.271, 16.606], [5.843, 1.34, 16.606], [0.625, 7.814, 16.612], [4.555, 3.884, 16.612], [3.301, 7.909, 16.612], [7.231, 3.979, 16.612], [-0.003, 1.966, 17.62], [3.928, 5.897, 17.62], [-0.003, 5.896, 18.01], [3.928, 1.966, 18.01], [4.565, 7.782, 18.997], [0.634, 3.851, 18.997], [5.811, 5.262, 19.002], [1.88, 1.331, 19.002], [7.222, 0.08, 18.997], [3.292, 4.011, 18.997], [5.975, 2.601, 19.003], [2.045, 6.532, 19.003], [-0.003, 5.896, 19.957], [3.927, 1.965, 19.957], [-0.003, 1.966, 20.416], [3.928, 5.896, 20.416], [4.562, 3.847, 21.375], [0.631, 7.777, 21.375], [5.811, 1.33, 21.378], [1.881, 5.261, 21.378], [7.224, 4.015, 21.376], [3.294, 0.084, 21.376], [5.974, 6.532, 21.378], [2.044, 2.601, 21.378], [-0.003, 1.965, 22.368], [3.928, 5.896, 22.368], [-0.003, 5.897, 22.763], [3.928, 1.966, 22.763]]}}], "notes_on_the_results": {"notes": ["in cell 1 the two interfaces together are rich in the semiconductor's anions, as the search could choose among a face's endings and add atoms; a real contact with fewer to draw on could have another barrier", "the search could add or remove atoms at the chemical potentials given, as if from a reservoir, and the interface energy includes what that gained; had the two crystals been their only source, with pure elements left over or the alloy's proportions shifted, the same cells would give 1.55 J/m², or less if those elements reacted in turn", "along (001) this ordered alloy is a stack of pure planes, and the search tried only three of each face's four endings, so which parent compound's layer meets the contact, and a surplus of up to a plane, may come from that limit or from only a slight preference"]}, "run_times": ["structure search with the learned potential PET-MAD, 4 runs (135 to 213 atoms): 853 to 932 s each on 16 vCPUs (AMD EPYC).", "r²SCAN relaxation in our DFT code (144 atoms): 170 s on 16 vCPUs (Intel Xeon).", "r²SCAN single point in our DFT code (144 atoms): 1,002 s on 16 vCPUs (Intel Xeon)."]}